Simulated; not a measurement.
{"formula": "Zr6Fe7Al16", "space_group": "Fm-3m", "property": "magnetic ground state among collinear orders", "method": {"name": "r²SCAN", "program": "dft", "known_error": "On metals of V to Ni other than oxides and halides in our tests, it told rightly whether a magnet has a net moment or is an antiferromagnet in 82 of 96, made strong magnets' net moments 14% too large on average, and gave moments to 13 of 22 that have no magnetic order. Its competing phases and elements may have used any of our builds. Put on one zero, their energies agreed within 0.13 meV per atom in nine of ten, but about one magnetic run in fifty ended in another state."}, "notes": ["The moments are spins alone, and a site's is that within a sphere whose radius is about 0.4 of its atom's shortest bond.", "A label such as Fe1 counts that element's sites, in the structure's order.", "The polarisation is averaged over about 0.1 eV.", "Moments that are too large can reverse the polarisation's sign, as they do in iron.", "r²SCAN puts the magnetic metals Cr, Fe and Co too low in energy beside many of their compounds, so one that has been made can seem unstable, most of all where that element is among its competing phases.", "In our tests r²SCAN made most magnetic metals' net moments too large, a few by over half. A weak moment can be several times too large, and even a large one may not be real."], "caution": "Some of these results are doubtful; see the notes after them.", "values": {"magnetic_order": "ferrimagnetic", "kind_of_order_is_decided_in_this_method": false, "net_moment_μB_per_formula_unit": 3.19, "magnetisation_T": 0.083, "site_moments_μB": {"Zr": 0.09, "Fe1": -1.56, "Fe2": [2.06, -2.24]}, "spin_polarisation_at_fermi_level_percent": 9, "list_of_orders": [{"order": "the ground state's order (spins opposed in 2/3 of the Fe1–Fe2 pairs at 4.29 Å, 2/3 of the Fe2–Fe2 pairs at 4.29 Å and none at 6.07 Å)", "energy_meV_per_magnetic_atom": -67}, {"order": "spins opposed in half of the Fe1–Fe2 pairs at 4.29 Å, 2/3 of the Fe2–Fe2 pairs at 4.29 Å and 1/3 at 6.07 Å", "energy_meV_per_magnetic_atom": -64}, {"order": "spins opposed in 1/3 of the Fe1–Fe2 pairs at 4.29 Å, 2/3 of the Fe2–Fe2 pairs at 4.29 Å and none at 6.07 Å", "energy_meV_per_magnetic_atom": -61}, {"order": "spins opposed in all of the Fe1–Fe2 pairs at 4.29 Å, none of the Fe2–Fe2 pairs at 4.29 Å and none at 6.07 Å", "energy_meV_per_magnetic_atom": -21}, {"order": "parallel spins", "energy_meV_per_magnetic_atom": 0}]}, "structure": {"cell": {"a": 12.153}, "sites": [["Zr", "24e", 0.2982, 0, 0], ["Fe", "4a", 0, 0, 0], ["Fe", "24d", 0, 0.25, 0.25], ["Al", "32f", 0.1184, 0.1184, 0.1184], ["Al", "32f", 0.3354, 0.3354, 0.3354]], "relaxed_in": "r²SCAN", "starting_structure": "a guess, made by putting other elements into a known structure and scaling its cell"}, "ground_state": {"method": "r²SCAN", "program": "dft", "energy_above_hull_meV_per_atom": 46}, "notes_on_the_results": {"notes": ["By their coarse meshes of k-points, the list's energies can be several meV off.", "The magnetic order is undecided, since the lowest states are too close to rank with confidence. One of them has a net moment of 0.5 μB per formula unit, and the values are for another. Spins are opposed in 2/3 of the Fe1–Fe2 pairs at 4.30 Å and in 2/3 of the Fe2–Fe2 pairs at 4.30 Å.", "This is the lowest state found from 19 collinear starts. The list's distances and energies, per Fe, are from rougher runs with fewer k-points, on the structure relaxed from parallel spins. With the two compared states relaxed and with the full k-points, this state lies 73 meV per Fe below parallel spins. The list leaves out further states, from −59 up.", "By our own fit to the orders' energies, the Fe2–Fe2 pairs at 4.29 Å favour opposed spins, yet this order has 1/3 of them parallel. So a non-collinear order, which this search leaves out, is likely to be lower.", "In its magnetic order, a distortion strains the crystal by up to 0.5% and shifts atoms by up to 0.03 Å, which is averaged out in the structure that is given."]}}